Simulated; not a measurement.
{"subject": "Diffusion of one Ti adatom at a close-packed step of Ir(100)", "series": ["Adatoms at a close-packed step of Ir(100), in which the adatom changes", "Ti adatoms at a close-packed step of metals' fcc (100) faces, in which the substrate's metal changes"], "substrate": "The cell has Ir₈₀ and one adatom, in 10.84 × 12.42 Å at 84°, and is 23.5 Å high. It was cut from the fcc crystal (a = 3.834 Å in r²SCAN+rVV10), with close-packed rows along x, and its lowest 40 atoms are held. The slab is the vicinal (9 1 1) face, whose straight steps have no kinks and lie only four or five rows apart. The clean slab was relaxed in each semilocal method, also from one random shake, which found nothing lower by over 0.02 eV. No other reconstruction was tried, whatever the real face does.", "method": {"r²SCAN+rVV10": "Plane-wave PAW in the DFT code, with a cutoff of 570 eV (the middle of a smooth one), 3 × 3 k-points centred on Γ, Gaussian smearing of 0.15 eV extrapolated to zero, and a dipole correction. Sites and saddles were run without spin, unless a test of each found a lower magnetic state. Each site and saddle is converged to 0.03 eV/Å on DFT's own forces, and each saddle's DFT curvature along its path is negative or nearly zero, unless a doubt says otherwise. Forces had an SCF tolerance of 1e-6 eV an atom, which is looser than the default. Each energy had the default, and the program's search for lower electronic states.", "PBEsol": "Converged in the same way at its own lattice constant (-0.1%), with a cutoff of 420 eV. Its points began at r²SCAN+rVV10's, and it had no search of its own for other sites or paths.", "RPBE": "Converged in the same way at its own lattice constant (+1.4%), with a cutoff of 420 eV. Its points began at r²SCAN+rVV10's, and it had no search of its own for other sites or paths.", "search": "The learned potential PET-MAD-S v1.6.0 and then PET-OMAD-S v1.0.0, corrected to this case's 30 r²SCAN+rVV10 points, proposed the structures. From 25 unlike places it found 4 sites and traced 6 paths between sites, and 1 exchange with one surface atom, of which DFT followed the lowest if it came within about 0.6 eV of the hops. Every energy here is DFT's, but which sites a saddle joins, and the stability of each point in other directions, rest on that corrected potential.", "left_out": "The energies have no zero-point or thermal part, and no spin–orbit coupling. The cell is neutral, and the surface has no defects but those named."}, "known_errors": ["Against 5 measured barriers along steps, r²SCAN+rVV10's median error is 35% (0.27 eV), and against 10 measured Ehrlich–Schwoebel barriers it is 0.15 eV (120% of their mean size), with 0.68 eV the worst. PBEsol's are 39% and 136%, and RPBE's 30% and 98%. Always guessing the median measured value would err by 18% and 0.05 eV (44%), so both miss our marks. It was noticed afterwards that one measured descent probably counts from a trap at the step's brink. Counted so, r²SCAN+rVV10's median error falls to 0.10 eV (85%), which still misses. Real steps have kinks, at which descent can be easier. On flat faces, mostly of metals, r²SCAN+rVV10's barriers have a median error of 26% against 87 measurements, which misses our mark of 20%.", "Against 26 measured adsorption energies of metal atoms, nearly all on metals, r²SCAN+rVV10's median error is 26% (0.53 eV; always guessing the measured median gives 15%), and it binds too strongly in 21. That misses our mark of 10%.", "A harder search from other starts, begun on another potential, was made for 7 random cases of this sort (1 slower one had not ended, and may do worse). It changed none of 27 barriers by over 0.03 eV, and 1 more had a value in only one of the searches. Rearranged structures are only met by chance, and it met one over 0.1 eV below the usual search's lowest in none of those cases.", "In 4 random cases at steps, one more layer with a finer k-mesh and more vacuum changed barriers by a mean of 0.02 eV (4% of their mean size) and at most 0.05 eV, and adsorption energies by a mean of 0.01 eV (1% or less of their mean size) and at most 0.01 eV. It changed one case's Ehrlich–Schwoebel barriers by more, from +0.09 to -0.06 eV by a hop, and from -0.07 to -0.16 by exchange. Wider terraces weren't tried. "], "meanings": "An adsorption energy is from the clean slab and the free atom, and is negative where the atom binds. The terrace's hop runs along the step, between the first and second rows behind the edge's own. A barrier for descending counts from the lowest site at the brink, or from the terrace's if the brink has none. An Ehrlich–Schwoebel barrier is the descent's saddle less that of the terrace's hop. In an exchange the adatom takes the place of an atom of the edge, and pushes it out to the step's foot. Exchange on the terrace and along the foot isn't covered, though on some (100) faces it is the terrace's easier move.", "energies_eV": {"barrier for hopping on the terrace": {"r²SCAN+rVV10": 0.972, "PBEsol": 0.963, "RPBE": 0.894}, "barrier for hopping along the step's foot": {"r²SCAN+rVV10": 0.793, "PBEsol": 0.79, "RPBE": 0.743}, "barrier for descending by a hop": {"r²SCAN+rVV10": 1.585, "PBEsol": 1.556, "RPBE": 1.408}, "Ehrlich–Schwoebel barrier, by a hop": {"RPBE": 0.684}, "barrier for descending by exchange": {"r²SCAN+rVV10": 1.412, "PBEsol": 1.49, "RPBE": 1.277}, "Ehrlich–Schwoebel barrier, by exchange": {"RPBE": 0.553}, "energy at the step's foot, from the terrace": {"r²SCAN+rVV10": -0.353, "PBEsol": -0.362, "RPBE": -0.294}, "adsorption energy at the step's foot": {"r²SCAN+rVV10": -7.731, "PBEsol": -8.452, "RPBE": -7.214}}, "agreement_between_methods": ["The barrier for hopping along the step's foot spans 0.050 eV among these 3 methods, or 6% of their mean size.", "The adsorption energy at the step's foot spans 1.238 eV among these 3 methods, or 16% of their mean size.", "Of descent by a hop and descent by exchange, descent by exchange is lower in r²SCAN+rVV10, PBEsol and RPBE.", "They agree on the sign of each energy that more than one of them gives."], "rates_per_second": {"about": "At 25, 100, 250 and 400 °C, for crossing one copy of that saddle from the site that its barrier counts from, by transition-state theory with no tunnelling or recrossing. Every method takes r²SCAN+rVV10's prefactors, which treat the adatom alone, on a held slab, as a quantum harmonic oscillator. The prefactors haven't been checked against measurements, and an error of 0.1 eV in a barrier changes a rate 49-fold at 25 °C and 5.6-fold at 400 °C.", "hopping on the terrace": {"prefactor": "3.4e12, 3.4e12, 3.4e12, 3.4e12 (from vibrations of 4.7, 4.7 and 8.8 THz at the site, and 5.7 and 9.9 THz across the saddle)", "r²SCAN+rVV10": "1.2e-4, 2.5e-1, 1.5e3, 1.8e5", "PBEsol": "1.8e-4, 3.3e-1, 1.8e3, 2.1e5", "RPBE": "2.6e-3, 2.8e0, 8.3e3, 6.9e5", "fastest_over_slowest": "21, 11, 5.6, 3.8"}, "hopping along the step's foot": {"prefactor": "5.8e12, 5.8e12, 5.7e12, 5.7e12 (from vibrations of 4.4, 4.6 and 8.6 THz at the site, and 3.3 and 9.3 THz across the saddle)", "r²SCAN+rVV10": "2.3e-1, 1.1e2, 1.3e5, 6.6e6", "PBEsol": "2.6e-1, 1.2e2, 1.4e5, 7.0e6", "RPBE": "1.6e0, 5.3e2, 4.0e5, 1.6e7", "fastest_over_slowest": "7, 4.7, 3, 2.4"}, "descending by a hop": {"prefactor": "3.4e12, 3.4e12, 3.4e12, 3.4e12 (from vibrations of 4.5, 4.5 and 8.9 THz at the site, and 5.3 and 9.9 THz across the saddle)", "r²SCAN+rVV10": "5.4e-15, 1.3e-9, 1.8e-3, 4.6e0", "PBEsol": "1.7e-14, 3.3e-9, 3.5e-3, 7.6e0", "RPBE": "5.3e-12, 3.2e-7, 9.2e-2, 9.7e1", "fastest_over_slowest": "9.8e2, 2.5e2, 51, 21"}, "descending by exchange": {"prefactor": "3.4e12, 3.4e12, 3.4e12, 3.4e12 (assumed to be that for hopping on the terrace, so these rates may be tenfold off or more)", "r²SCAN+rVV10": "4.6e-12, 2.9e-7, 8.5e-2, 9.1e1", "PBEsol": "2.2e-13, 2.5e-8, 1.5e-2, 2.4e1", "RPBE": "8.7e-10, 1.9e-5, 1.7e0, 9.3e2", "fastest_over_slowest": "4.0e3, 7.5e2, 1.1e2, 39"}}, "sites_and_saddles_in_r²SCAN+rVV10": {"terrace site": {"nearest_neighbours_A": "4 Ir at 2.47", "distance_beyond_the_edge's_row_A": -4.02, "height_over_the_edge's_row_A": 1.7, "most_displaced_atom_of_the_slab": "Ir, by 0.07 Å", "adatom's_Bader_charge_e": 1.4, "adatom's_Hirshfeld_moment_muB": 0.0, "change_in_the_work_function_eV": -0.79, "atoms_around_the_adatom_A": "Ti 0.00 0.00 0.00; Ir -1.36 1.57 -1.34; Ir -1.36 -1.12 -1.74; Ir 1.36 -1.12 -1.74; Ir 1.36 1.58 -1.34; Ir 0.00 0.49 -3.39"}, "saddle on the terrace": {"energy_over_the_terrace_site_eV": 0.972, "nearest_neighbours_A": "2 Ir at 2.26", "distance_beyond_the_edge's_row_A": -4.02, "height_over_the_edge's_row_A": 1.87, "most_displaced_atom_of_the_slab": "Ir, by 0.12 Å", "adatom's_Bader_charge_e": 1.31, "adatom's_Hirshfeld_moment_muB": 0.0, "change_in_the_work_function_eV": -0.88, "adatom's_rough_share_of_the_motion_along_the_path": 0.98, "atoms_around_the_adatom_A": "Ti 0.00 0.00 0.00; Ir 0.00 1.69 -1.50; Ir 0.00 -1.17 -1.94; Ir -2.70 -1.07 -1.95; Ir 2.70 -1.07 -1.95; Ir -2.70 1.60 -1.56; Ir 2.70 1.60 -1.56; Ir -1.36 0.52 -3.57; Ir 1.36 0.52 -3.57"}, "site at the brink": {"energy_over_the_terrace_site_eV": 0.219, "nearest_neighbours_A": "2 Ir at 2.46, 2 Ir at 2.53", "distance_beyond_the_edge's_row_A": -1.35, "height_over_the_edge's_row_A": 1.69, "most_displaced_atom_of_the_slab": "Ir, by 0.07 Å", "adatom's_Bader_charge_e": 1.39, "adatom's_Hirshfeld_moment_muB": 0.0, "change_in_the_work_function_eV": -0.88, "atoms_around_the_adatom_A": "Ti 0.00 0.00 0.00; Ir 1.35 -1.08 -1.74; Ir -1.35 -1.08 -1.74; Ir 1.36 1.58 -1.43; Ir -1.36 1.58 -1.43; Ir 0.00 0.51 -3.42"}, "saddle of the descent by a hop": {"energy_over_the_terrace_site_eV": 1.804, "nearest_neighbours_A": "2 Ir at 2.25", "distance_beyond_the_edge's_row_A": 0.61, "height_over_the_edge's_row_A": 1.73, "most_displaced_atom_of_the_slab": "Ir, by 0.10 Å", "adatom's_Bader_charge_e": 1.25, "adatom's_Hirshfeld_moment_muB": 0.0, "change_in_the_work_function_eV": -1.15, "adatom's_rough_share_of_the_motion_along_the_path": 0.97, "atoms_around_the_adatom_A": "Ti 0.00 0.00 0.00; Ir 1.41 -0.32 -1.73; Ir -1.41 -0.32 -1.73; Ir 0.00 1.35 -3.23; Ir 1.36 -2.98 -2.15; Ir -1.36 -2.98 -2.15; Ir 0.00 -1.41 -3.77"}, "saddle of the descent by exchange": {"energy_over_the_terrace_site_eV": 1.631, "nearest_neighbours_A": "1 Ir at 2.32, 1 Ir at 2.33, 1 Ir at 2.51", "distance_beyond_the_edge's_row_A": -0.99, "height_over_the_edge's_row_A": 1.34, "most_displaced_atom_of_the_slab": "Ir, by 0.99 Å, with its neighbours 1 Ti at 2.33, 1 Ir at 2.55, 1 Ir at 2.58 Å", "adatom's_Bader_charge_e": 1.41, "adatom's_Hirshfeld_moment_muB": 0.0, "change_in_the_work_function_eV": -0.61, "adatom's_rough_share_of_the_motion_along_the_path": 0.41, "atoms_around_the_adatom_A": "Ti 0.00 0.00 0.00; Ir -0.84 -1.54 -1.52; Ir -0.91 2.04 -0.68; Ir 1.90 1.20 -1.12; Ir 1.90 -1.47 -1.50; Ir 0.54 0.11 -3.11; Ir -3.40 1.25 -1.13; Ir -2.16 0.12 -3.13; Ir 0.55 2.85 -2.65; Ir -3.50 -1.46 -1.52"}, "site at the step's foot": {"energy_over_the_terrace_site_eV": -0.353, "nearest_neighbours_A": "2 Ir at 2.47, 2 Ir at 2.55, 1 Ir at 2.75", "distance_beyond_the_edge's_row_A": 2.75, "height_over_the_edge's_row_A": -0.07, "most_displaced_atom_of_the_slab": "Ir, by 0.06 Å", "adatom's_Bader_charge_e": 1.47, "adatom's_Hirshfeld_moment_muB": 0.0, "change_in_the_work_function_eV": -0.45, "atoms_around_the_adatom_A": "Ti 0.00 0.00 0.00; Ir 1.38 -1.06 -1.75; Ir -1.38 -1.06 -1.75; Ir 1.35 1.58 -1.47; Ir -1.36 1.58 -1.47; Ir 0.00 -2.73 -0.31; Ir 0.00 0.54 -3.54; Ir 2.73 -2.75 -0.33; Ir -2.73 -2.75 -0.33"}, "saddle along the step's foot": {"energy_over_the_terrace_site_eV": 0.44, "nearest_neighbours_A": "1 Ir at 2.31, 1 Ir at 2.51, 1 Ir at 2.66, 1 Ir at 2.75", "distance_beyond_the_edge's_row_A": 2.25, "height_over_the_edge's_row_A": 0.31, "most_displaced_atom_of_the_slab": "Ir, by 0.15 Å", "adatom's_Bader_charge_e": 1.44, "adatom's_Hirshfeld_moment_muB": 0.0, "change_in_the_work_function_eV": -0.46, "adatom's_rough_share_of_the_motion_along_the_path": 0.98, "atoms_around_the_adatom_A": "Ti 0.00 0.00 0.00; Ir -0.16 -0.52 -2.25; Ir 1.21 -2.11 -0.60; Ir -1.52 -2.10 -0.60; Ir -0.16 2.11 -1.76; Ir 2.57 -0.49 -2.09; Ir -2.89 -0.49 -2.10; Ir 2.54 2.14 -1.80; Ir -2.88 2.14 -1.81; Ir -0.17 -3.23 -2.60; Ir 1.19 1.11 -3.84"}}, "clean_surface": {"work_function_eV": {"r²SCAN+rVV10": 5.59, "PBEsol": 5.56, "RPBE": 5.28}}, "free_atom": {"moment_muB": {"r²SCAN+rVV10": 4.0, "PBEsol": 4.0, "RPBE": 3.7}, "note": "Each is that method's lowest state, while the real atom has 2 unpaired electrons (by ASE's table)."}, "run_times": ["r²SCAN+rVV10 relaxation of a bulk metal in the DFT code (1 atoms): 12 s on 8 vCPUs (AMD EPYC).", "r²SCAN+rVV10 relaxation of a clean slab (80 atoms): 917 s on 16 vCPUs (AMD EPYC).", "search for sites and paths on the learned potential PET-MAD-S v1.6.0 (81 atoms): 401 s on 8 vCPUs (Intel Xeon).", "r²SCAN+rVV10 single points that steer the search in the DFT code, 5 runs (81 atoms): 15 to 32 s each on one H100.", "search for sites and paths on the learned potential PET-OMAD-S v1.0.0, corrected to the DFT points so far, 2 runs (81 atoms): 188 to 336 s each on 8 vCPUs (AMD EPYC, Intel Xeon).", "r²SCAN+rVV10 points that settle a minimum, and its search for lower states, in the DFT code, 3 runs (81 atoms): 56 to 89 s each on one H100.", "r²SCAN+rVV10 points that settle a saddle, and its search for lower states, in the DFT code, 4 runs (81 atoms): 71 to 104 s each on one H100.", "r²SCAN+rVV10 single point of a clean slab, with the search for lower states, in the DFT code (80 atoms): 865 s on 16 vCPUs (AMD EPYC).", "r²SCAN+rVV10 states of a free atom in the DFT code (1 atoms): 54 s on 8 vCPUs (AMD EPYC).", "r²SCAN+rVV10 single points for the adatom's vibrations in the DFT code, 6 runs (81 atoms): 27 to 39 s each on one H100.", "PBEsol relaxation of a bulk metal in the DFT code (1 atoms): 8 s on 8 vCPUs (AMD EPYC).", "PBEsol relaxation of a clean slab, 2 runs (80 atoms): 46 to 311 s each on 16 vCPUs (AMD EPYC).", "PBEsol single point of a clean slab, with the search for lower states, in the DFT code (80 atoms): 323 s on 16 vCPUs (AMD EPYC).", "PBEsol states of a free atom in the DFT code (1 atoms): 24 s on 8 vCPUs (AMD EPYC).", "PBEsol points that settle a minimum, and its search for lower states, in the DFT code, 3 runs (81 atoms): 29 to 42 s each on one H100.", "PBEsol points that settle a saddle, and its search for lower states, in the DFT code, 4 runs (81 atoms): 31 to 68 s each on one H100.", "RPBE relaxation of a bulk metal in the DFT code (1 atoms): 9 s on 8 vCPUs (AMD EPYC).", "RPBE relaxation of a clean slab, 2 runs (80 atoms): 50 to 303 s each on 16 vCPUs (AMD EPYC).", "RPBE single point of a clean slab, with the search for lower states, in the DFT code (80 atoms): 371 s on 16 vCPUs (AMD EPYC).", "RPBE states of a free atom in the DFT code (1 atoms): 65 s on 8 vCPUs (AMD EPYC).", "RPBE points that settle a minimum, and its search for lower states, in the DFT code, 3 runs (81 atoms): 30 to 40 s each on one H100.", "RPBE points that settle a saddle, and its search for lower states, in the DFT code, 4 runs (81 atoms): 39 to 48 s each on one H100."]}